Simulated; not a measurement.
{"material": "amorphous In₉₅Ge₅ oxide", "nominal_atomic_percent": {"Ge": 1.98, "In": 37.62, "O": 60.4}, "how_its_cells_were_made": "The learned potential PET-MAD-S 1.6 cooled 6 melts of about 101 atoms (starting temperature 3100 to 3400 K) at 68 to 230 K/ps, with its pressure corrected to DFT's, to 45% of their starting temperature, and then to 300 K in a few ps. VASP, in r²SCAN+rVV10 without spin, then relaxed each glass's atoms and volume at 0 K. Springs kept the hot anions from pairing. So fast a quench leaves more disorder than a real glass has, and the composition may really crystallise or unmix.", "remarks": ["Some of these results are doubtful; see the notes after them."], "cell": "Number 3 of 5. One cell's values scatter about the glass's.", "atoms_in_the_cell": {"Ge": 2, "In": 38, "O": 61}, "structure": {"method": "A learned potential's quench, last relaxed in r²SCAN+rVV10 by our DFT code.", "cubic_cell_side_angstrom": 10.969, "positions_angstrom": {"Ge": [[6.75, 6.18, 10.71], [10.33, 3.73, 2.93]], "In": [[9.34, 0.88, 3.25], [5.71, 10.69, 2.99], [8.71, 5.9, 7.98], [6.06, 5.02, 5.86], [2.02, 6.65, 0.95], [8.85, 6.42, 3.94], [2.06, 10.2, 1.02], [8.43, 8.67, 1.57], [0.76, 4.25, 5.84], [6.52, 3.06, 8.73], [3.53, 6.81, 6.24], [6.05, 8.41, 7.97], [10.02, 2.68, 8.77], [7.36, 0.84, 0.41], [0.21, 9.34, 3.68], [0.43, 7.43, 6.22], [10.97, 0.48, 6.77], [8.32, 9.5, 5.38], [3.3, 10.28, 6.12], [2.13, 8.57, 9.21], [8.45, 3.18, 5.93], [5.73, 7.0, 3.17], [6.02, 1.04, 5.72], [1.63, 3.03, 0.38], [10.36, 0.31, 10.82], [4.3, 5.5, 9.12], [9.89, 8.76, 9.05], [4.65, 2.64, 0.79], [1.17, 5.33, 9.01], [4.23, 0.46, 9.38], [7.0, 3.5, 2.91], [2.98, 8.38, 3.57], [10.01, 5.51, 0.57], [3.24, 2.66, 6.92], [2.2, 1.54, 3.78], [3.54, 4.5, 3.29], [7.67, 10.93, 8.33], [5.15, 8.92, 0.31]], "O": [[4.38, 0.46, 4.5], [9.33, 10.18, 7.38], [7.03, 5.47, 3.72], [7.47, 8.23, 3.76], [6.3, 3.08, 5.05], [8.74, 2.79, 3.91], [2.64, 3.35, 4.92], [0.74, 9.62, 10.42], [3.3, 2.33, 10.14], [5.59, 7.25, 9.82], [10.95, 3.92, 10.14], [9.86, 7.97, 4.98], [8.36, 3.9, 8.34], [1.63, 8.92, 5.23], [4.23, 8.54, 5.33], [3.53, 9.71, 8.17], [0.42, 6.74, 10.42], [4.56, 5.77, 4.7], [10.14, 10.8, 4.92], [1.93, 0.93, 6.03], [4.5, 1.1, 7.31], [2.74, 6.68, 8.24], [8.17, 7.86, 8.03], [1.78, 3.84, 7.65], [7.35, 1.75, 7.17], [4.03, 10.77, 0.43], [9.12, 1.41, 1.26], [6.63, 7.15, 1.19], [8.95, 4.19, 1.86], [6.62, 9.96, 6.63], [2.08, 10.56, 3.12], [5.88, 1.75, 10.16], [0.56, 8.62, 7.86], [9.84, 10.01, 2.3], [4.77, 8.83, 2.54], [2.96, 2.77, 2.16], [2.73, 5.05, 10.57], [3.39, 6.44, 2.53], [6.79, 9.99, 1.28], [8.55, 1.32, 9.65], [9.53, 6.99, 2.01], [10.36, 2.66, 6.59], [0.2, 2.24, 3.41], [1.78, 6.08, 5.42], [1.38, 8.27, 2.2], [8.42, 6.12, 10.2], [7.39, 0.17, 4.24], [1.04, 1.09, 0.81], [3.17, 8.2, 0.01], [5.26, 4.26, 2.01], [0.21, 0.98, 8.81], [5.98, 4.66, 10.23], [6.04, 10.02, 9.39], [5.4, 6.57, 7.26], [4.92, 3.98, 7.63], [0.64, 4.51, 1.78], [10.72, 5.75, 7.43], [8.12, 5.3, 6.06], [8.86, 9.64, 10.57], [10.38, 4.88, 4.31], [6.13, 1.65, 2.02]]}}, "density": {"method": "The volume that VASP's r²SCAN+rVV10 gave after the learned potential's quench.", "known_error": "It was 4% from the measured density (root mean square) in 45 oxide glasses and dense films.", "g_per_cm3": 6.9}, "thermal_conductivity": {"method": "Calculated by the harmonic theory of Allen and Feldman, in r²SCAN+rVV10 without spin, by our plane-wave PAW DFT code. That relaxed the cell's atoms again at its volume, to 0.003 eV/Å, and found its force constants by perturbation theory, at 500 eV and Γ. They were interpolated to 4×4×4 wavevectors, with the long-ranged forces of the Born charges. A mode's diffusivity sums its couplings to the others by the heat flux, and we gave that sum's delta function a Gaussian's standard deviation of 0.99 meV, which is four spacings of the lower half of the modes. The modes have Bose–Einstein statistics, and the structure is frozen at every temperature. Anharmonicity, the long free paths of sound waves, any electrons' heat and a film's interfaces are left out.", "known_error": "It usually reads low, and it failed its check on films. For about 55 bulk oxide glasses at room temperature, it gave a median 0.8 of the measured value, and 0.65 to 1.1 for eight in ten. About a quarter of those were measured as diffusivities, which we multiplied by our own heat capacities. For 19 oxide and nitride films the median was 0.8 too, but that range was 0.5 to 1.6, and it predicted the changes between one laboratory's films no better than assuming none. In–Zn and In–Ga–Zn oxides read 0.45 to 0.75, and no oxide of Hf or Zr could be checked. Other temperatures are nearly unchecked, and the cold values can be much lower still, as Si₃N₄'s was at 100 K.", "at_300_k_w_per_m_k": 0.819, "along_x_y_and_z_at_300_k_w_per_m_k": [0.846, 0.793, 0.818], "by_temperature_w_per_m_k": {"100 K": 0.462, "150 K": 0.607, "200 K": 0.706, "250 K": 0.773, "300 K": 0.819, "400 K": 0.873, "500 K": 0.901, "600 K": 0.918}}, "dielectric_response": {"method": "Perturbation theory in r²SCAN+rVV10 by our DFT code, on a shifted 2×2×2 mesh, with the ions' part from the harmonic modes at Γ. One soft mode can dominate that part in a cell.", "known_error": "These weren't themselves checked against measurements. In 356 oxide cells both constants were a median 2% above those of a method in VASP, whose static constant erred by about 25% against measured oxides. That one was 1.6 to 1.8 times too high for five of nine films with much La or Zr, and only 0.4 to 0.6 of the four highest measured constants, those of Nb₂O₅, SrTa₂O₆, LaLuO₃ and a bismuth borate.", "electronic_dielectric_constant": 4.58, "static_dielectric_constant": 16.5, "mean_born_charges_e": {"Ge": 3.48, "In": 3.28, "O": -2.16}}, "notes_on_the_results": {"remarks": ["3 of the 6 melts showed Bragg peaks at first, and ended amorphous only when cooled again, faster.", "1 of the 6 melts ended with crystallites or stacked layers, and is left out."]}, "run_times": ["r²SCAN+rVV10 relaxation, perturbation theory with a field and Allen–Feldman sums in our DFT code (101 atoms): 703 s on 16 vCPUs (AMD EPYC)."]}